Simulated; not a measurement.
{"formula": "Ca3GaO", "space_group": "Pm-3m", "property": "electric field gradients and quadrupole couplings", "method": {"name": "r²SCAN", "program": "dft", "known_error": "In our tests on 74 crystals, none a known magnet or with a U, 83 quadrupole couplings lay typically 10% from the measured ones, but small ones can be far off, and in four salts with nearly degenerate d orbitals Fe's Mössbauer splittings were mostly 1.6 to 3 times too large."}, "notes": ["The gradients are for atoms at rest. Vzz is the tensor's principal value of largest size. A coupling is the size of eQVzz/h, for the isotope's tabulated quadrupole moment Q (Stone, IAEA, INDC(NDS)-0833, 2021).", "The remaining notes are on the crystal's structure and ground state.", "r²SCAN can give a metal moments that are too large, or that the real one lacks, and can choose the wrong order."], "caution": "Some of these results are doubtful; see the notes after them.", "values": {"sites": {"Ca": {"Vzz_1e21_V_per_m2": -4.45, "asymmetry": 0.0, "Vzz_axis": "along ⟨100⟩ (towards a neighbouring O)", "isotope": "43Ca", "quadrupole_coupling_size_MHz": 4.39, "highest_NQR_line_MHz": 0.941}, "Ga": {"Vzz_1e21_V_per_m2": 3.87, "asymmetry": 0.0, "isotope": "69Ga", "quadrupole_coupling_size_MHz": 16.0, "highest_NQR_line_MHz": 7.99}, "O": {"Vzz_1e21_V_per_m2": -0.79, "asymmetry": 0.0, "isotope": "17O", "quadrupole_coupling_size_MHz": 0.492, "highest_NQR_line_MHz": 0.148}}}, "structure": {"cell": {"a": 4.772}, "sites": [["Ca", "3c", 0, 0.5, 0.5], ["Ga", "1a", 0, 0, 0], ["O", "1b", 0.5, 0.5, 0.5]], "relaxed_in": "r²SCAN", "starting_structure": "a calculated one, made by putting other elements into a structure from the Materials Project or the Crystallography Open Database and relaxing it with the learned potential PET-OMat"}, "ground_state": {"method": "r²SCAN", "program": "dft", "energy_above_hull_meV_per_atom": 14, "magnetic_order": "antiferromagnetic"}, "notes_on_the_results": {"notes": ["Among the atoms of Ca, Vzz lies along 3 different directions.", "At Ga and O, a coarser mesh of k-points may change the gradient by up to a quarter, or by 0.04 × 10²¹ V/m² where it is small.", "The gradients are those of the magnetic state, whose order, uneven filling of the orbitals or slight distortion can give a site a gradient or an asymmetry that the structure's symmetry forbids. Where it makes a site's atoms differ, the largest is given. Vzz runs from −4.45 to −3.09 at Ca and from −0.79 to −0.76 at O. An NQR line leaves out the hyperfine field of that order, which would split it.", "The remaining notes are on the crystal's structure and ground state.", "In its magnetic order, a distortion strains the crystal by up to 1.7%, which is averaged out in the structure that is given."]}, "run_times": {"this_property": ["r²SCAN single point with electric field gradients, 2 runs (20 atoms, spin-polarised): 52 s (200 k-points) and 72 s (484 k-points) on 16 vCPUs (AMD EPYC)."]}}